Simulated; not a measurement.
{"formula": "LuY3O6", "space_group": "C2", "property": "point defect", "of": {"defect": "Ni on Lu's site", "site": ["Lu", "2a", 0, 0, 0]}, "method": {"name": "r²SCAN supercell at one k-point, searched from several starting structures in PBEsol, relaxed in VASP, given its energies by single points in our DFT code, corrected for its size, and set against HSE06's band edges", "program": "VASP 6.6.1 for the supercells' structures, with our DFT code for their energies, our DFT code for the band edges and the permittivity, and pydefect 0.10.1 for the correction", "known_error": "Twenty-nine levels of Ti to Cu, nearly all in tetrahedral semiconductors, were 0.2 eV from measured ones on average, but both in gaps of over 3.5 eV were 0.8 too high; formation energies were 0.5 eV off for Schottky and Frenkel pairs, nearly all in halides, and a like calculation of neutral oxygen vacancies was 0.8 eV off. All those tests but the oxygen vacancies' had VASP's energies for the supercells, and not our DFT code's. The cells weren't relaxed again in our DFT code, which would usually change the energies only slightly. A capture's relaxation and emission peak are more sensitive to that."}, "notes": ["The remaining notes are on the crystal's structure and ground state.", "The gap in r²SCAN is typically 20 to 30% too narrow, by our tests."], "caution": "Some of these results are doubtful; see the notes after them.", "structure": {"cell": {"a": 14.913, "b": 10.548, "c": 10.543, "beta": 134.99}, "sites": [["Lu", "2a", 0, 0, 0], ["Lu", "2a", 0, 0.498, 0], ["Lu", "4c", 0.249, 0.2819, 0.2166], ["Y", "2b", 0, 0.0636, 0.5], ["Y", "2b", 0, 0.5656, 0.5], ["Y", "4c", 0.0009, 0.2808, 0.2478], ["Y", "4c", 0.0005, 0.7827, 0.7504], ["Y", "4c", 0.2174, 0.5319, 0.4671], ["Y", "4c", 0.2187, 0.0319, 0.969], ["Y", "4c", 0.249, 0.7819, 0.2809], ["O", "4c", 0.0959, 0.6501, 0.2038], ["O", "4c", 0.0981, 0.4119, 0.4879], ["O", "4c", 0.0995, 0.1517, 0.995], ["O", "4c", 0.1017, 0.9104, 0.7087], ["O", "4c", 0.128, 0.9249, 0.2778], ["O", "4c", 0.1285, 0.423, 0.9793], ["O", "4c", 0.1301, 0.1409, 0.4787], ["O", "4c", 0.1305, 0.6427, 0.7814], ["O", "4c", 0.1395, 0.8818, 0.0202], ["O", "4c", 0.1409, 0.1842, 0.7626], ["O", "4c", 0.1417, 0.3798, 0.2587], ["O", "4c", 0.1432, 0.6863, 0.5239]], "relaxed_in": "r²SCAN", "starting_structure": "a guess, made by putting other elements into another crystal's structure, and relaxing or resizing it with learned potentials"}, "values": {"host_band_gap_eV": 5.59, "stable_charges": [3, 1, 0, -1, -2, -3], "further_charges_may_be_stable": true, "transition_levels": [{"charges": "+3/+1", "above_valence_band_eV": 0.67, "below_conduction_band_eV": 4.93}, {"charges": "+1/0", "above_valence_band_eV": 1.23, "below_conduction_band_eV": 4.36}, {"charges": "0/-1", "above_valence_band_eV": 1.89, "below_conduction_band_eV": 3.71}, {"charges": "-1/-2", "above_valence_band_eV": 4.25, "below_conduction_band_eV": 1.35}, {"charges": "-2/-3", "above_valence_band_eV": 4.96, "below_conduction_band_eV": 0.64}], "formation_energy_with_fermi_level_at_valence_band_top_eV": {"+3": -0.35, "+1": 0.98, "0": 2.21, "-1": 4.1, "-2": 8.34, "-3": 13.3}, "formation_energy_with_fermi_level_in_mid_gap_eV": 1.3, "growth_for_these_energies": {"favours_the_defect": "most", "chemical_potentials_from_elements_at_0_K_eV": {"Ni": -1.29, "Lu": -8.0}, "in_equilibrium_with": ["solid Lu₂O₃ from the Materials Project", "solid Y₂O₃ from the Materials Project", "solid YNiO₃ from the Materials Project"]}, "unpaired_electrons": {"+3": 0, "+1": 0, "0": null, "-1": 2, "-2": 1, "-3": 0}, "capture_of_a_carrier": {"charge_before": 0, "captures": "electron", "zero_phonon_line_eV": 3.71, "relaxation_energy_eV": 0.83, "mean_phonon_energy_meV": 63, "huang_rhys_factor": null, "classical_barrier_to_nonradiative_capture_eV": null, "emission_peak_if_radiative_eV": 2.88, "emission_width_at_300_K_eV": 0.59}}, "ground_state": {"method": "r²SCAN", "program": "our DFT code", "energy_above_hull_meV_per_atom": 2, "magnetic_order": "none"}, "notes_on_the_results": {"notes": ["Charges from +3 to −3 were calculated, in a supercell of 80 atoms whose images lie 10.5 Å apart. There, at one mean-value k-point, away from Γ, VASP relaxed 41 defect structures with PBEsol, and then, with r²SCAN, the best at each charge that the defect held. A relaxation stops, often at its first step in the second functional, once it is predicted to gain under 4 meV more in the first or 8 meV in the second, and that gain is counted. One that runs out of steps may have up to 50 meV left. The size correction (after Kumagai and Oba) uses a static permittivity of 12.7 to 12.9 by axis. Of three sites it is on the one that is lowest at a charge of −1, by 0.04 and 0.04 eV in PBEsol. Its other charges were started only there, and on another site its levels may differ.", "Aligned by the mean electrostatic potential, HSE06's valence-band top lies 0.84 eV below r²SCAN's, and its conduction-band bottom 0.24 eV above r²SCAN's, whose gap is 4.51 eV with the supercell's settings. Unless it is said below, a deep level stays put while those edges move, so its depth changes by that edge's shift.", "The formation energies and levels are from single points in our DFT code with r²SCAN, at the same k-point, on the structures that VASP relaxed: the perfect cell's and the defect's at charges of +3, +2, +1, 0, −1, −2 and −3. The elements' energies are our DFT code's too, as the chemical potentials are. The structures, the spins, the orbitals that decide which states count and the relaxation that follows a capture are VASP's. So are r²SCAN's own gap and band edges above, and the energy by which the perfect crystal traps a carrier, which therefore compares only roughly with the energies here.", "The level (+3/+1) takes more than one electron at once, but there the charge +2 lies 0.06 eV higher, so near that a negative U isn't shown.", "At a charge of −1, with two unpaired electrons and 86% of the atoms' spin on one Ni, it has 5 O at 2.07 to 2.32 Å, where Lu had 6 O at 2.21 to 2.30 Å (of which 1 O is now 2.71 Å away). At a charge of −2, with one unpaired electron and 88% of the atoms' spin on one Ni, it has 3 O at 1.94 to 2.01 Å, where Lu had 6 O at 2.21 to 2.30 Å (of which 3 O are now 3.01 to 3.58 Å away), and lies 1.0 Å off the site. At a charge of 0, with three unpaired electrons and 67% of the atoms' spin on one Ni, it has 6 O at 2.03 to 2.36 Å, where Lu had 6 O at 2.21 to 2.30 Å. At a charge of +1, it has 6 O at 2.01 to 2.03 Å, where Lu had 6 O at 2.21 to 2.30 Å. At a charge of −3, it has 2 O at 1.78 Å, where Lu had 6 O at 2.21 to 2.30 Å (of which 4 O are now 3.52 to 3.78 Å away), and lies 1.6 Å off the site.", "These energies put the crystal 2 meV per atom above its competing phases of other formulas, which is within the functional's error, so it is taken as level with them, which narrows the chemical potentials' range or fixes them.", "At a charge of 0 the defect can capture an electron from the conduction-band bottom, which frees 3.71 eV. The atoms then move, by 2.9 amu^½ Å in mass-weighted distance, and give 0.83 eV to phonons, so the emission peaks at 2.88 eV. Of that relaxation, 0.33 eV is the correction for the cell's size, mostly for the ions' polarisation beyond it. The motion and its forces are only those within the cell. By the forces that set off that motion, the phonons' mean energy is 63 meV. That makes the band 0.54 eV wide at half its height in the cold, and 0.59 eV at 300 K. The classical barrier to capture and the Huang–Rhys factor are too sensitive to the small forces that were left on the initial structure to be given. Any error in HSE06's gap passes into these energies. Stiff modes rule the phonons' mean energy, so a Huang–Rhys factor made from it would be a lower bound. This isn't the light of a transition within Ni's own d or f shells, which wasn't calculated. The electron is taken from its band's edge, though by this method it first traps itself in this crystal, by perhaps 0.42 eV, which would lower the zero-phonon line by as much. In our tests in GaN, this method's emission peaks were 0.15 to 0.9 eV too low.", "Where Ni has a partly filled d or f shell, its levels are less sure, since r²SCAN misplaces such a shell. The spin isn't settled, since with one unpaired electron the charge of 0 lies only about 0.05 eV higher than with three.", "These numbers aren't settled, and are only for information. With the Fermi level at the valence-band top, the formation energy came out at 0.37 eV at a charge of +2.", "O₂ is taken as no richer than at 1000 K and 1 bar, and all else is at 0 K. With the Fermi level less than 0.12 eV above the valence-band top, or less than 1.50 eV below the conduction-band bottom, its energy is below zero, so it would form until it had pushed the Fermi level back.", "The level (+3/+1) lies inside r²SCAN's own valence band, and would leave the gap if it moved with that edge to HSE06's. By this method, the last hole at a charge of +3 is bound hardly more deeply, if at all, than one that traps itself in the perfect crystal, which gains 0.49 eV with its self-interaction avoided. So it may belong or pass to the host, and that charge may not be stable. By this method, the last electron at a charge of −3 is bound hardly more deeply, if at all, than one that traps itself in the perfect crystal, which gains perhaps 0.42 eV with its self-interaction avoided. So it may belong or pass to the host, and that charge may not be stable. Its structure at a charge of +3 isn't described here, and may differ by bonds that are broken or made. No charge more positive than +3 was calculated, though it may reach one, so a level may be missing, and the formation energy too high. Only the nearest neighbours are listed, so longer bonds may be left out. HSE06 often makes so wide a gap too narrow, by a few tenths of an eV or, in the widest, by over 2 eV, so levels may lie further from one edge or both than is given, and one just inside the true gap may be missed. The edges' error also passes into the formation energies of charged states, and of those with a shallow or localised carrier."]}, "run_times": {"this_property": ["Our DFT code, r²SCAN single point (40 atoms, 24 k-points): 16 s on 16 vCPUs (AMD EPYC).", "Our DFT code, HSE06 single point with band energies (40 atoms, 2×2×2 k-mesh, bands at 2 k-points): 5.1 min on 16 vCPUs (AMD EPYC).", "Our DFT code, r²SCAN single point with band energies (40 atoms, 32 k-points, bands at 4 k-points): 25 s on 16 vCPUs (AMD EPYC).", "Our DFT code, r²SCAN DFPT Γ-point phonons, permittivity and Born charges with their ground state (40 atoms, 24 k-points, further k-points of its own for the field's response): 5.0 min on 16 vCPUs (AMD EPYC).", "pydefect, finite-size charge corrections, 45 runs: 2 to 3 s each on 4 vCPUs, summing to 97 s.", "Our DFT code, r²SCAN single point, 8 runs (80 atoms, 1 k-point): from 46 s to 3.0 min (spin-polarised, charged cell) on 4 vCPUs (Intel Xeon), summing to 13 min.", "Its runs, timed or not, include those on the perfect crystal, and any on an element, but not those behind its hull of competing phases."]}}